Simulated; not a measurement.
{"series": "Selective deposition: each inhibitor on Ru(0001), with a quarter layer of O in hcp hollows (2×2)", "what_changes": "the inhibitor", "about": "These values are gathered from the members' own records, and the series may have further members that aren't given here. A pair of members is compared in the methods that have both. The methods disagree on it if two put it in opposite orders, each by more than any stated margin, and it's otherwise too close to tell if one is within that margin. Signs are counted likewise. A percentage is null where the mean size is within the margin. Agreement between methods doesn't show that they're right.", "quantities": [{"quantity": "the whole molecule's adsorption energy, in eV", "methods_and_checks": ["Plane-wave PAW DFT on slabs in the DFT code. Learned potentials proposed the structures, r²SCAN+rVV10 converged them, and any other method is a single point on those. Energies have no zero-point terms. The fastest of the searched reactions is taken for each member, by transition-state theory at 250 °C and 10 Pa, so its sort can change along the series. No rate can exceed the gas's collisions with a site. A star marks what is bound to the surface, and an amorphous face is one small patch, whose sites may not be typical. A product can fall back until its by-product leaves, or until a further step uses it up, which is assumed to take a second. An H atom that splits off an arriving molecule on a metal is assumed not to return. This method's transition states missed our check against measurements: r²SCAN+rVV10 put 18 of 19, mostly of small molecules on silicon and metals, lower against the gas than experiments do, and was off by 0.38 eV on average (76% of their mean size, or 3.7 decades in a rate at 250 °C), and rev-vdW-DF2 by 0.30 eV (59%). A second check judged r²SCAN+rVV10's mean errors by pass marks that we fixed beforehand. Its measurements are mostly of small molecules, and its desorptions mostly of weakly bound ones, near 200 K. The 55 free-energy barriers to desorption from metals were 22% off, mostly too high, which passes, but is no better than guessing one value for all (rev-vdW-DF2 was 30% off, mostly too low, and misses). Without Au and Ag r²SCAN+rVV10's error is 32%, which would miss. The 31 on bare oxides and graphite were 18% off, which passes (rev-vdW-DF2 was 29% off, and misses). The 20 prefactors of desorption were 1.5 decades off, mostly too high, which only just passes, but is no better than guessing one value for all. The 16 free-energy barriers to a first reaction on metals were 26% off, mostly too low, which misses (rev-vdW-DF2 was 26% off, mostly too low, and misses). The 14 free-energy barriers to a layer's decomposition on metals were 51% off, mostly too high, which misses, and is no better than guessing one value for all (rev-vdW-DF2 was 50% off, and misses). The worst was four times too high, in a perfect layer that left its fragments no free site, and 3 more layers gave no value. The 10 chances that a precursor reacts at a collision were 4.2 decades off, too high in 8, which misses, and is no better than guessing one value for all (rev-vdW-DF2 was 4.0 decades off, too high in 8, and misses). About half of those references are our estimates from the dose that saturates a face, whereas the calculation is for its best site. The 12 chances that H₂ or CH₄ reacts at a collision with a metal were 1.6 decades off, too high in 12, which passes (rev-vdW-DF2 was 1.0 decades off, too high in 10, and passes). The 43 full layers' densities were 27% off, which misses. On metals the outcome was right for 42 of 43 molecules that react on heating, and 18 of 27 that leave whole, which misses. Another 5 of its slowest cases hadn't ended. No rate was checked for a precursor of Mo, Ru or Hf, on a native oxide, or for any precursor on a layer. These are calculated steps on ideal slabs, and no forecast of whether or where a film grows, even where the methods agree. A rule that we built on such steps called 22 of 50 published cases of selective deposition rightly (44%), where always saying “no selectivity” gets 25."], "members": [{"member": "BuSH [butanethiol]", "r²SCAN+rVV10": -1.9, "rev-vdW-DF2": -1.67, "optB88-vdW": -1.74}, {"member": "SiMe₃(NMe₂) [(dimethylamino)trimethylsilane]", "r²SCAN+rVV10": -1.21, "rev-vdW-DF2": -0.91, "optB88-vdW": -1.03}, {"member": "aniline", "r²SCAN+rVV10": -1.77, "rev-vdW-DF2": -1.55, "optB88-vdW": -1.64}], "agreement": {"margin": 0.03, "all methods": {"on_each_member's_sign": {"agree": 3, "disagree": 0}, "on_each_pair's_order": {"agree": 3, "disagree": 0}}, "rev-vdW-DF2 against r²SCAN+rVV10": {"on_each_member's_sign": {"agree": 3, "disagree": 0}, "on_each_pair's_order": {"agree": 3, "disagree": 0}, "mean_difference": 0.25, "mean_absolute_difference_as_percent_of_the_mean_size": 15.4, "mean_absolute_difference_in_changes_between_members_as_percent_of_their_mean_size": 11.6}, "optB88-vdW against r²SCAN+rVV10": {"on_each_member's_sign": {"agree": 3, "disagree": 0}, "on_each_pair's_order": {"agree": 3, "disagree": 0}, "mean_difference": 0.157, "mean_absolute_difference_as_percent_of_the_mean_size": 9.6, "mean_absolute_difference_in_changes_between_members_as_percent_of_their_mean_size": 7.2}}}, {"quantity": "the energy of the fastest reaction's top, from the reactants, in eV", "methods_and_checks": ["Plane-wave PAW DFT on slabs in the DFT code. Learned potentials proposed the structures, r²SCAN+rVV10 converged them, and any other method is a single point on those. Energies have no zero-point terms. The fastest of the searched reactions is taken for each member, by transition-state theory at 250 °C and 10 Pa, so its sort can change along the series. No rate can exceed the gas's collisions with a site. A star marks what is bound to the surface, and an amorphous face is one small patch, whose sites may not be typical. A product can fall back until its by-product leaves, or until a further step uses it up, which is assumed to take a second. An H atom that splits off an arriving molecule on a metal is assumed not to return. This method's transition states missed our check against measurements: r²SCAN+rVV10 put 18 of 19, mostly of small molecules on silicon and metals, lower against the gas than experiments do, and was off by 0.38 eV on average (76% of their mean size, or 3.7 decades in a rate at 250 °C), and rev-vdW-DF2 by 0.30 eV (59%). A second check judged r²SCAN+rVV10's mean errors by pass marks that we fixed beforehand. Its measurements are mostly of small molecules, and its desorptions mostly of weakly bound ones, near 200 K. The 55 free-energy barriers to desorption from metals were 22% off, mostly too high, which passes, but is no better than guessing one value for all (rev-vdW-DF2 was 30% off, mostly too low, and misses). Without Au and Ag r²SCAN+rVV10's error is 32%, which would miss. The 31 on bare oxides and graphite were 18% off, which passes (rev-vdW-DF2 was 29% off, and misses). The 20 prefactors of desorption were 1.5 decades off, mostly too high, which only just passes, but is no better than guessing one value for all. The 16 free-energy barriers to a first reaction on metals were 26% off, mostly too low, which misses (rev-vdW-DF2 was 26% off, mostly too low, and misses). The 14 free-energy barriers to a layer's decomposition on metals were 51% off, mostly too high, which misses, and is no better than guessing one value for all (rev-vdW-DF2 was 50% off, and misses). The worst was four times too high, in a perfect layer that left its fragments no free site, and 3 more layers gave no value. The 10 chances that a precursor reacts at a collision were 4.2 decades off, too high in 8, which misses, and is no better than guessing one value for all (rev-vdW-DF2 was 4.0 decades off, too high in 8, and misses). About half of those references are our estimates from the dose that saturates a face, whereas the calculation is for its best site. The 12 chances that H₂ or CH₄ reacts at a collision with a metal were 1.6 decades off, too high in 12, which passes (rev-vdW-DF2 was 1.0 decades off, too high in 10, and passes). The 43 full layers' densities were 27% off, which misses. On metals the outcome was right for 42 of 43 molecules that react on heating, and 18 of 27 that leave whole, which misses. Another 5 of its slowest cases hadn't ended. No rate was checked for a precursor of Mo, Ru or Hf, on a native oxide, or for any precursor on a layer. These are calculated steps on ideal slabs, and no forecast of whether or where a film grows, even where the methods agree. A rule that we built on such steps called 22 of 50 published cases of selective deposition rightly (44%), where always saying “no selectivity” gets 25."], "members": [{"member": "BuSH [butanethiol]", "note": "BuSH → SBu* + H*, by S–H scission, on the face's metal atoms.", "r²SCAN+rVV10": -1.34, "rev-vdW-DF2": -1.1, "optB88-vdW": -1.11}, {"member": "SiMe₃(NMe₂) [(dimethylamino)trimethylsilane]", "note": "SiMe₃(NMe₂) → C₅H₁₄NSi* + H*, by C–H scission, on the face's metal atoms.", "r²SCAN+rVV10": -0.7, "rev-vdW-DF2": -0.54, "optB88-vdW": -0.62}, {"member": "aniline", "note": "aniline → C₆H₆N* + H*, by C–H scission, on the face's metal atoms.", "r²SCAN+rVV10": -0.71, "rev-vdW-DF2": -0.47, "optB88-vdW": -0.43}], "agreement": {"margin": 0.03, "all methods": {"on_each_member's_sign": {"agree": 3, "disagree": 0}, "on_each_pair's_order": {"agree": 2, "disagree": 0, "too_close_to_tell": 1}}, "rev-vdW-DF2 against r²SCAN+rVV10": {"on_each_member's_sign": {"agree": 3, "disagree": 0}, "on_each_pair's_order": {"agree": 2, "disagree": 0, "too_close_to_tell": 1}, "mean_difference": 0.213, "mean_absolute_difference_as_percent_of_the_mean_size": 23.3, "mean_absolute_difference_in_changes_between_members_as_percent_of_their_mean_size": 12.5}, "optB88-vdW against r²SCAN+rVV10": {"on_each_member's_sign": {"agree": 3, "disagree": 0}, "on_each_pair's_order": {"agree": 2, "disagree": 0, "too_close_to_tell": 1}, "mean_difference": 0.197, "mean_absolute_difference_as_percent_of_the_mean_size": 21.5, "mean_absolute_difference_in_changes_between_members_as_percent_of_their_mean_size": 31.2}}}, {"quantity": "the fastest reaction's barrier from the bound molecule, in eV", "methods_and_checks": ["Plane-wave PAW DFT on slabs in the DFT code. Learned potentials proposed the structures, r²SCAN+rVV10 converged them, and any other method is a single point on those. Energies have no zero-point terms. The fastest of the searched reactions is taken for each member, by transition-state theory at 250 °C and 10 Pa, so its sort can change along the series. No rate can exceed the gas's collisions with a site. A star marks what is bound to the surface, and an amorphous face is one small patch, whose sites may not be typical. A product can fall back until its by-product leaves, or until a further step uses it up, which is assumed to take a second. An H atom that splits off an arriving molecule on a metal is assumed not to return. This method's transition states missed our check against measurements: r²SCAN+rVV10 put 18 of 19, mostly of small molecules on silicon and metals, lower against the gas than experiments do, and was off by 0.38 eV on average (76% of their mean size, or 3.7 decades in a rate at 250 °C), and rev-vdW-DF2 by 0.30 eV (59%). A second check judged r²SCAN+rVV10's mean errors by pass marks that we fixed beforehand. Its measurements are mostly of small molecules, and its desorptions mostly of weakly bound ones, near 200 K. The 55 free-energy barriers to desorption from metals were 22% off, mostly too high, which passes, but is no better than guessing one value for all (rev-vdW-DF2 was 30% off, mostly too low, and misses). Without Au and Ag r²SCAN+rVV10's error is 32%, which would miss. The 31 on bare oxides and graphite were 18% off, which passes (rev-vdW-DF2 was 29% off, and misses). The 20 prefactors of desorption were 1.5 decades off, mostly too high, which only just passes, but is no better than guessing one value for all. The 16 free-energy barriers to a first reaction on metals were 26% off, mostly too low, which misses (rev-vdW-DF2 was 26% off, mostly too low, and misses). The 14 free-energy barriers to a layer's decomposition on metals were 51% off, mostly too high, which misses, and is no better than guessing one value for all (rev-vdW-DF2 was 50% off, and misses). The worst was four times too high, in a perfect layer that left its fragments no free site, and 3 more layers gave no value. The 10 chances that a precursor reacts at a collision were 4.2 decades off, too high in 8, which misses, and is no better than guessing one value for all (rev-vdW-DF2 was 4.0 decades off, too high in 8, and misses). About half of those references are our estimates from the dose that saturates a face, whereas the calculation is for its best site. The 12 chances that H₂ or CH₄ reacts at a collision with a metal were 1.6 decades off, too high in 12, which passes (rev-vdW-DF2 was 1.0 decades off, too high in 10, and passes). The 43 full layers' densities were 27% off, which misses. On metals the outcome was right for 42 of 43 molecules that react on heating, and 18 of 27 that leave whole, which misses. Another 5 of its slowest cases hadn't ended. No rate was checked for a precursor of Mo, Ru or Hf, on a native oxide, or for any precursor on a layer. These are calculated steps on ideal slabs, and no forecast of whether or where a film grows, even where the methods agree. A rule that we built on such steps called 22 of 50 published cases of selective deposition rightly (44%), where always saying “no selectivity” gets 25."], "members": [{"member": "BuSH [butanethiol]", "note": "BuSH → SBu* + H*, by S–H scission, on the face's metal atoms.", "r²SCAN+rVV10": 0.57, "rev-vdW-DF2": 0.57, "optB88-vdW": 0.64}, {"member": "SiMe₃(NMe₂) [(dimethylamino)trimethylsilane]", "note": "SiMe₃(NMe₂) → C₅H₁₄NSi* + H*, by C–H scission, on the face's metal atoms.", "r²SCAN+rVV10": 0.51, "rev-vdW-DF2": 0.36, "optB88-vdW": 0.42}, {"member": "aniline", "note": "aniline → C₆H₆N* + H*, by C–H scission, on the face's metal atoms.", "r²SCAN+rVV10": 1.07, "rev-vdW-DF2": 1.07, "optB88-vdW": 1.22}], "agreement": {"margin": 0.03, "all methods": {"on_each_member's_sign": {"agree": 3, "disagree": 0}, "on_each_pair's_order": {"agree": 3, "disagree": 0}}, "rev-vdW-DF2 against r²SCAN+rVV10": {"on_each_member's_sign": {"agree": 3, "disagree": 0}, "on_each_pair's_order": {"agree": 3, "disagree": 0}, "mean_difference": -0.05, "mean_absolute_difference_as_percent_of_the_mean_size": 7.0, "mean_absolute_difference_in_changes_between_members_as_percent_of_their_mean_size": 26.8}, "optB88-vdW against r²SCAN+rVV10": {"on_each_member's_sign": {"agree": 3, "disagree": 0}, "on_each_pair's_order": {"agree": 3, "disagree": 0}, "mean_difference": 0.0433, "mean_absolute_difference_as_percent_of_the_mean_size": 14.4, "mean_absolute_difference_in_changes_between_members_as_percent_of_their_mean_size": 42.9}}}, {"quantity": "the fastest reaction's effective free-energy barrier G at 250 °C and 10 Pa, in eV, such that its rate for a site is (kT/h) exp(−G/kT)", "methods_and_checks": ["Plane-wave PAW DFT on slabs in the DFT code. Learned potentials proposed the structures, r²SCAN+rVV10 converged them, and any other method is a single point on those. Energies have no zero-point terms. The fastest of the searched reactions is taken for each member, by transition-state theory at 250 °C and 10 Pa, so its sort can change along the series. No rate can exceed the gas's collisions with a site. A star marks what is bound to the surface, and an amorphous face is one small patch, whose sites may not be typical. A product can fall back until its by-product leaves, or until a further step uses it up, which is assumed to take a second. An H atom that splits off an arriving molecule on a metal is assumed not to return. This method's transition states missed our check against measurements: r²SCAN+rVV10 put 18 of 19, mostly of small molecules on silicon and metals, lower against the gas than experiments do, and was off by 0.38 eV on average (76% of their mean size, or 3.7 decades in a rate at 250 °C), and rev-vdW-DF2 by 0.30 eV (59%). A second check judged r²SCAN+rVV10's mean errors by pass marks that we fixed beforehand. Its measurements are mostly of small molecules, and its desorptions mostly of weakly bound ones, near 200 K. The 55 free-energy barriers to desorption from metals were 22% off, mostly too high, which passes, but is no better than guessing one value for all (rev-vdW-DF2 was 30% off, mostly too low, and misses). Without Au and Ag r²SCAN+rVV10's error is 32%, which would miss. The 31 on bare oxides and graphite were 18% off, which passes (rev-vdW-DF2 was 29% off, and misses). The 20 prefactors of desorption were 1.5 decades off, mostly too high, which only just passes, but is no better than guessing one value for all. The 16 free-energy barriers to a first reaction on metals were 26% off, mostly too low, which misses (rev-vdW-DF2 was 26% off, mostly too low, and misses). The 14 free-energy barriers to a layer's decomposition on metals were 51% off, mostly too high, which misses, and is no better than guessing one value for all (rev-vdW-DF2 was 50% off, and misses). The worst was four times too high, in a perfect layer that left its fragments no free site, and 3 more layers gave no value. The 10 chances that a precursor reacts at a collision were 4.2 decades off, too high in 8, which misses, and is no better than guessing one value for all (rev-vdW-DF2 was 4.0 decades off, too high in 8, and misses). About half of those references are our estimates from the dose that saturates a face, whereas the calculation is for its best site. The 12 chances that H₂ or CH₄ reacts at a collision with a metal were 1.6 decades off, too high in 12, which passes (rev-vdW-DF2 was 1.0 decades off, too high in 10, and passes). The 43 full layers' densities were 27% off, which misses. On metals the outcome was right for 42 of 43 molecules that react on heating, and 18 of 27 that leave whole, which misses. Another 5 of its slowest cases hadn't ended. No rate was checked for a precursor of Mo, Ru or Hf, on a native oxide, or for any precursor on a layer. These are calculated steps on ideal slabs, and no forecast of whether or where a film grows, even where the methods agree. A rule that we built on such steps called 22 of 50 published cases of selective deposition rightly (44%), where always saying “no selectivity” gets 25."], "members": [{"member": "BuSH [butanethiol]", "note": "BuSH → SBu* + H*, by S–H scission, on the face's metal atoms. In r²SCAN+rVV10 that rate is 10^4.4 s⁻¹.", "r²SCAN+rVV10": 0.9, "rev-vdW-DF2": 0.9, "optB88-vdW": 0.9}, {"member": "SiMe₃(NMe₂) [(dimethylamino)trimethylsilane]", "note": "SiMe₃(NMe₂) → C₅H₁₄NSi* + H*, by C–H scission, on the face's metal atoms. In r²SCAN+rVV10 that rate is 10^4.3 s⁻¹. By r²SCAN+rVV10 at 250 °C its H could return within a second, so its rate holds only if that H is carried off.", "r²SCAN+rVV10": 0.9, "rev-vdW-DF2": 0.91, "optB88-vdW": 0.91}, {"member": "aniline", "note": "aniline → C₆H₆N* + H*, by C–H scission, on the face's metal atoms. In r²SCAN+rVV10 that rate is 10^3.7 s⁻¹. By r²SCAN+rVV10 at 250 °C its H could return within a second, so its rate holds only if that H is carried off.", "r²SCAN+rVV10": 0.97, "rev-vdW-DF2": 1.0, "optB88-vdW": 1.11}], "agreement": {"margin": 0.05, "all methods": {"on_each_member's_sign": {"agree": 3, "disagree": 0}, "on_each_pair's_order": {"agree": 2, "disagree": 0, "too_close_to_tell": 1}}, "rev-vdW-DF2 against r²SCAN+rVV10": {"on_each_member's_sign": {"agree": 3, "disagree": 0}, "on_each_pair's_order": {"agree": 2, "disagree": 0, "too_close_to_tell": 1}, "mean_difference": 0.0133, "mean_absolute_difference_as_percent_of_the_mean_size": 1.4, "mean_absolute_difference_in_changes_between_members_as_percent_of_their_mean_size": null}, "optB88-vdW against r²SCAN+rVV10": {"on_each_member's_sign": {"agree": 3, "disagree": 0}, "on_each_pair's_order": {"agree": 2, "disagree": 0, "too_close_to_tell": 1}, "mean_difference": 0.05, "mean_absolute_difference_as_percent_of_the_mean_size": 5.4, "mean_absolute_difference_in_changes_between_members_as_percent_of_their_mean_size": null}}}]}